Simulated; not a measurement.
{"formula": "Mg3NiIn", "space_group": "C2/m", "property": "relaxed structure and formation energy", "method": {"name": "r²SCAN", "program": "dft", "known_error": "On alloys and other crystals with few anions or none in our tests, it missed measured formation enthalpies by 0.05 eV per atom and volumes by 1.5% on average. Its competing phases and elements may have used any of our builds. Put on one zero, their energies agreed within 0.13 meV per atom in nine of ten, but about one magnetic run in fifty ended in another state."}, "notes": ["A learned potential took the relaxation's first steps, and DFT finished it. No distortion of lower symmetry was looked for, except any that an order of spins or orbitals brings, so the crystal may be unstable against one.", "The hull is built from a list of measured and predicted phases of these elements, in the same method. Most of those were relaxed by a learned potential and then loosely by DFT, which in a few left the potential's cell as it was.", "In our tests the cohesive energies of 22 transition metals missed by 0.4 eV per atom on average, and a compound carries its elements' errors in proportion.", "The states at the Fermi level are averaged over about 0.1 eV.", "A label such as Mg1 counts that element's sites, in the structure's order.", "The formation energy is relative to hcp Mg, ferromagnetic fcc Ni and tetragonal In.", "Our list of phases has no other structure of this formula, so none was compared."], "values": {"formation_energy_eV_per_atom": -0.052, "energy_above_hull_meV_per_atom": 97, "cohesive_energy_eV_per_atom": 2.49, "band_gap_eV": 0.0, "states_at_fermi_level_per_eV_per_atom": 0.34, "unenhanced_sommerfeld_coefficient_mJ_per_K2_per_mol_of_atoms": 0.81, "density_g_per_cm3": 3.87, "volume_Å3_per_atom": 21.14, "magnetic_order": "none", "dimensions_of_bonding": 3, "is_polar": false, "nearest_neighbours_Å": {"Mg–Ni": 2.49, "Ni–In": 2.52}, "neighbours": {"Mg1": "2 Ni at 2.49 and 2.79 Å, 1 In at 2.88 Å and 1 Mg at 2.97 Å", "Mg2": "2 Ni at 2.51 and 2.66 Å, 2 Mg at 2.92 and 2.93 Å and 1 In at 3.05 Å", "Ni": "6 Mg at 2.49 to 2.79 Å and 2 In at 2.52 and 2.61 Å", "In": "2 Ni at 2.52 and 2.61 Å (109° apart), 3 Mg (1 at 2.88 and 2 at 3.05 Å) and 1 In at 2.98 Å"}, "lowest_mixture_of_other_formulas": [{"formula": "Mg4NiIn", "space_group": "Immm", "share_of_atoms": 0.8, "formation_energy_eV_per_atom": -0.132, "structure_is_from": "Alexandria"}, {"formula": "MgNiIn", "space_group": "Fddd", "share_of_atoms": 0.2, "formation_energy_eV_per_atom": -0.218, "structure_is_from": "Alexandria"}], "energy_above_that_mixture_meV_per_atom": 97}, "structure": {"cell": {"a": 10.258, "b": 7.816, "c": 6.95, "beta": 130.64}, "sites": [["Mg", "4i", 0.0488, 0, 0.2536], ["Mg", "8j", 0.2214, 0.3123, 0.1682], ["Ni", "4i", 0.2613, 0, 0.1338], ["In", "4i", 0.4188, 0, 0.6163]], "relaxed_in": "r²SCAN", "before_relaxation": {"source": "a calculated one from the Alexandria database", "space_group": "C2/m", "cell": {"a": 10.384, "b": 7.859, "c": 7.004, "beta": 130.79}, "sites": [["Mg", "4i", 0.0509, 0, 0.2546], ["Mg", "8j", 0.2277, 0.3127, 0.1758], ["Ni", "4i", 0.2597, 0, 0.1313], ["In", "4i", 0.4207, 0, 0.6212]]}}, "notes_on_the_results": {"notes": ["No lower state came from starting with parallel or opposed spins."]}, "run_times": {"relaxation_and_ground_state": ["The learned potential PET-OMat, first guess at the structure, which DFT may not use (10 atoms): 10 s on 4 vCPUs (AMD EPYC).", "r²SCAN single point, 3 runs (10 atoms): from 15 s (180 k-points, light settings) to 20 s (45 k-points, spin-polarised) on 4 vCPUs (Intel Xeon), summing to 50 s.", "r²SCAN single point, 9 runs: from 7 s (10 atoms, 180 k-points, spin-polarised, light settings) to 23 s (20 atoms, 96 k-points, spin-polarised, light settings) on 16 vCPUs, summing to 2.2 min.", "r²SCAN relaxation, 2 runs (10 atoms): 14 s (192 k-points, 5 steps) and 21 s (448 k-points, 4 steps) on 16 vCPUs (Intel Xeon).", "r²SCAN single point with band energies (10 atoms, 6×6×6 k-mesh, bands at 282 k-points): 12 s on 16 vCPUs (Intel Xeon).", "Together these used 53 vCPU-minutes."]}}